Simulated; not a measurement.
{"formula": "TbMnO3", "space_group": "Pnma", "property": "the optical frequencies, with the atoms that move in each", "method": {"name": "lattice dynamics at Γ, starting from the crystal as relaxed in r²SCAN+D3", "program": "our DFT code", "run_in": "r²SCAN+D3", "as_run": ["Our DFT code calculated the vibrations at Γ from displacements in r²SCAN+D3, for the relaxed crystal, in its magnetic order."], "in_general": "The harmonic frequencies at the zone centre of the primitive cell are calculated in the ground state's own method and magnetic order, for a metal or an insulator. They leave out the longitudinal shift, anharmonicity and the rest of the zone, so they can't show that a crystal is stable. Against 15 or more crystals' measurements, r²SCAN's and HSE06's highest frequency was typically 2 or 3% off, more if soft. Our DFT code gives the force constants, or VASP the forces on displaced atoms, from which our own scripts take them. The scripts impose the crystal's symmetry and the acoustic sum rule, and find the modes.", "caveats": ["Our PAW files hold the 4f electrons of Tb in the core, as those of a trivalent ion, so its 4f moments and levels are left out unless a method treats that shell by name."]}, "notes": ["Our DFT code calculated the vibrations at Γ from displacements in r²SCAN+D3, for the relaxed crystal, in its magnetic order."], "structure": {"cell": {"a": 5.813, "b": 7.359, "c": 5.256}, "sites": [["Tb", "4c", 0.0836, 0.25, 0.4812], ["Mn", "4a", 0, 0, 0], ["O", "4c", 0.4667, 0.25, 0.6089], ["O", "8d", 0.1759, 0.5525, 0.7026]], "relaxed_in": "r²SCAN+D3", "starting_structure": "a measured one from the Crystallography Open Database"}, "values": {"lowest_optical_vibration_at_Γ_in_cm⁻¹": 87, "highest_vibration_at_Γ_without_the_longitudinal_shift_in_cm⁻¹": 655}, "notes_on_the_results": {"notes": ["Optical vibrations at Γ in cm⁻¹, each with the element that has the largest share of its kinetic energy: 87 (84% Tb), 101 (78% Tb), 115 (98% Tb), 116 (97% Tb), 121 (76% Tb), 140 (98% Tb), 142 (95% Tb), 162 (94% Tb), 168 (99% Tb), 170 (55% Mn), 176 (58% Mn), 187 (62% Mn), 187 (36% Tb), 201 (80% Mn), 205 (57% Mn), 231 (72% Mn), 263 (47% Mn), 267 (67% Mn), 282 (98% O), 285 (64% Mn), 286 (96% O), 287 (46% O), 312 (58% O), 315 (99% O), 320 (99% O), 328 (85% O), 329 (91% O), 330 (72% O), 335 (98% O), 336 (98% O), 343 (60% O), 349 (97% O), 360 (53% O), 376 (74% O), 380 (98% O), 385 (100% O), 388 (85% O), 399 (74% Mn), 457 (100% O), 457 (100% O), 465 (99% O), 465 (86% O), 478 (100% O), 503 (88% O), 509 (100% O), 517 (76% O), 524 (100% O), 524 (98% O), 530 (77% O), 534 (71% O), 564 (77% O), 568 (78% O), 573 (100% O), 583 (87% O), 590 (100% O), 593 (89% O), 655 (98% O). In a polar crystal these are the transverse frequencies.", "Each element's frequency in cm⁻¹, if one of its atoms moved in every primitive cell, all in step, with the other atoms held, as a root mean square over sites and directions: Tb 150, Mn 315 and O 434. The root mean square of all the frequencies at Γ, with the three acoustic ones as zero, is 371 cm⁻¹."]}, "run_times": {"this_calculation": ["Our DFT code, r²SCAN+D3 finite-difference Γ-point phonons with their ground state (20 atoms, 96 k-points, spin-polarised): 15 min on 16 vCPUs (Intel Xeon)."]}}